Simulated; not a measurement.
{"formula": "KBeCrS3", "space_group": "Cmcm", "property": "orbital make-up of the electronic states", "method": {"name": "r²SCAN, with Löwdin's projections of the states", "program": "our DFT code", "known_error": "In our tests on 61 crystals, our DFT code and VASP agreed within 0.05 eV on a centre and 1 point on a share nine times in ten, but another choice of orbitals often changes a share by 10 to 60% of itself, and typically moves a centre by 0.1 eV, or by 0.3 for an early metal's d and 0.7 for a metal's p."}, "notes": ["Our DFT code projects the states on free atoms' orbitals, made orthogonal by Löwdin's method, and our own script averages over energy, so counts and shares are approximate.", "A shell's centre is the mean energy of the middle 80% of its filled states, over all its element's atoms, and its marks are the means around their 10% and 90% points. Its count includes its share of the bonds, so a formally empty shell has one too.", "Energies are from the valence-band top, and states are counted down to −17 eV. A shell may have gaps between its marks, so its centre is a mean and needn't be a level. Weight in a distant band can pull a mark far out, and the centre too.", "The shares of the highest filled and the lowest empty state are means over any states that are degenerate with them. Those within 0.3 eV can differ, since a flatter band nearby can outweigh that state.", "The rest of the states lies in shells that aren't named, such as most elements' outer s, or in no orbital, as between the atoms. Most metals' empty p shells aren't projected on, so their neighbours' counts and shares take in part of that weight.", "The remaining notes are on the crystal's structure and ground state.", "r²SCAN can choose the wrong magnetic order, or give one to a crystal that really has none."], "caution": "The crystal's structure or ground state is in some doubt; see the notes after the results.", "values": {"filled_shells": {"K 3p": {"electrons_per_atom": 6.0, "centre_eV": -13.32, "lower_mark_eV": -13.6, "upper_mark_eV": -12.9}, "Cr 3d": {"electrons_per_atom": 4.7, "centre_eV": -1.83, "lower_mark_eV": -4.8, "upper_mark_eV": -0.4}, "S 3p": {"electrons_per_atom": 4.8, "centre_eV": -2.41, "lower_mark_eV": -4.4, "upper_mark_eV": -0.6}}, "shares_within_0.3_eV_of_the_valence_band_top_percent": {"S 3p": 69, "Cr 3d": 27, "the rest": 3}, "shares_within_0.3_eV_of_the_conduction_band_bottom_percent": {"Cr 3d": 67, "S 3p": 21, "the rest": 11}, "shares_of_the_highest_filled_state_percent": {"S 3p": 99, "the rest": 1}, "shares_of_the_lowest_empty_state_percent": {"Cr 3d": 73, "S 3p": 16, "the rest": 11}}, "structure": {"cell": {"a": 3.561, "b": 14.018, "c": 9.373}, "sites": [["K", "4c", 0, 0.2574, 0.25], ["Be", "4c", 0, 0.5347, 0.25], ["Cr", "4a", 0, 0, 0], ["S", "4c", 0, 0.9455, 0.25], ["S", "8f", 0, 0.3894, 0.5602]], "relaxed_in": "r²SCAN", "starting_structure": "a calculated one from the Open Quantum Materials Database"}, "ground_state": {"method": "r²SCAN", "program": "our DFT code", "energy_above_hull_meV_per_atom": 0, "magnetic_order": "antiferromagnetic"}, "notes_on_the_results": {"notes": ["The highest energy at which K 3p holds most of the states is −12.96 eV, with no empty range between that and the next filled states.", "The remaining notes are on the crystal's structure and ground state.", "Without a U, the gap in r²SCAN of a compound with moments on an open d shell can be several times too narrow."]}, "run_times": {"this_property": ["Our DFT code, r²SCAN single point with density of states (12 atoms, 147 k-points, 1,536-point k-mesh for the density of states, spin-polarised): 97 s on 16 vCPUs (Intel Xeon)."]}}